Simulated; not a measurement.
{"formula": "BaAg2SiSe3S", "space_group": "P1", "property": "Bader charges", "method": {"name": "r²SCAN+rVV10, with Bader's analysis of the density", "program": "our DFT code", "known_error": "In our tests on over 100 crystals, our DFT code's and VASP's mean charges of an element differed by 0.01 e in the median, and by about 0.3 e at most, in perchlorates, where our DFT code's match a calculation with all the electrons."}, "notes": ["A Bader charge is not an oxidation state: in a salt it's usually smaller, and in an alloy it also counts how the atoms share the space.", "Our own script averages the atoms' charges, and gives any maximum of the density on a bond between two like atoms of a non-metal or metalloid to those atoms.", "The remaining notes are on the crystal's structure and ground state.", "r²SCAN+rVV10 puts Cu's and Ag's filled d levels too high, so such a compound's gap is typically 0.6 to 1.1 eV too narrow, and can close."], "values": {"mean_charges_e": {"Ag": 0.32, "Ba": 1.5, "Si": 2.36, "Se": -1.08, "S": -1.25}, "mean_basin_volumes_Å3": {"Ag": 21.8, "Ba": 26.7, "Si": 7.5, "Se": 31.3, "S": 28.2}}, "structure": {"cell": {"a": 6.339, "b": 6.43, "c": 6.42, "alpha": 112.78, "beta": 114.26, "gamma": 101.07}, "sites": [["Ag", "1a", 0, 0, 0], ["Ag", "1a", 0.3669, 0.3692, 0.9712], ["Ba", "1a", 0.1791, 0.6934, 0.476], ["Si", "1a", 0.6983, 0.1868, 0.4789], ["Se", "1a", 0.3526, 0.8413, 0.1019], ["Se", "1a", 0.6511, 0.5294, 0.4799], ["Se", "1a", 0.7193, 0.2191, 0.8541], ["S", "1a", 0.0312, 0.1668, 0.4844]], "relaxed_in": "r²SCAN+rVV10", "starting_structure": "a calculated one from the Open Quantum Materials Database"}, "ground_state": {"method": "r²SCAN+rVV10", "program": "our DFT code", "energy_above_hull_meV_per_atom": 8, "magnetic_order": "none"}, "run_times": {"this_property": ["Our DFT code, r²SCAN+rVV10 single point with Bader charges (8 atoms, 6×6×6 k-mesh): 19 s on 16 vCPUs (AMD EPYC)."]}}